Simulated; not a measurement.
{"formula": "K2MgHF3", "space_group": "Immm", "property": "Bader charges", "method": {"name": "r²SCAN, with Bader's analysis of the density", "program": "our DFT code", "known_error": "In our tests on over 100 crystals, our DFT code's and VASP's mean charges of an element differed by 0.01 e in the median, and by about 0.3 e at most, in perchlorates, where our DFT code's match a calculation with all the electrons."}, "notes": ["A Bader charge is not an oxidation state: in a salt it's usually smaller, and in an alloy it also counts how the atoms share the space.", "Our own script averages the atoms' charges, and gives any maximum of the density on a bond between two like atoms of a non-metal or metalloid to those atoms.", "The remaining notes are on the crystal's structure and ground state.", "The gap in r²SCAN is typically 20 to 30% too narrow, by our tests."], "values": {"mean_charges_e": {"K": 0.87, "Mg": 1.75, "H": -0.79, "F": -0.9}, "mean_basin_volumes_Å3": {"K": 18.9, "Mg": 4.8, "H": 11.6, "F": 15.9}}, "structure": {"cell": {"a": 3.893, "b": 3.985, "c": 13.212}, "sites": [["K", "4i", 0, 0, 0.3515], ["Mg", "2a", 0, 0, 0], ["H", "2b", 0, 0.5, 0.5], ["F", "2d", 0.5, 0, 0.5], ["F", "4i", 0, 0, 0.1518]], "relaxed_in": "r²SCAN", "starting_structure": "a calculated one from the Alexandria database"}, "ground_state": {"method": "r²SCAN", "program": "our DFT code", "energy_above_hull_meV_per_atom": 17, "magnetic_order": "none"}, "run_times": {"this_property": ["Our DFT code, r²SCAN single point with Bader charges (7 atoms, 392 k-points): 12 s on 4 vCPUs (Intel Xeon)."]}}